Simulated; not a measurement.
{"formula": "SrPtAuIn2", "space_group": "P4/nmm", "property": "Mössbauer parameters", "of": {"nucleus": "197Au"}, "method": {"name": "r²SCAN", "program": "dft", "known_error": "Those of linear gold(I) were 11 to 38% too small, and those of square-planar gold(III) up to 1.9 mm/s off, most of all where the measured one is near zero."}, "notes": ["Spin–orbit coupling is left out, which can move the gradients at and beside Pt, Au and In. In our tests it moved some heavy elements' by next to nothing, and Bi's in Bi₂Se₃ by over half.", "The line was fitted to shifts from −1.47 to +2.45 mm/s, so one outside that range may be further off."], "structure": {"origin_choice": 2, "cell": {"a": 4.781, "c": 10.627}, "sites": [["Sr", "2c", 0.25, 0.25, 0.2446], ["Pt", "2c", 0.25, 0.25, 0.6227], ["Au", "2a", 0.75, 0.25, 0], ["In", "2b", 0.75, 0.25, 0.5], ["In", "2c", 0.25, 0.25, 0.8691]], "relaxed_in": "r²SCAN", "starting_structure": "a calculated one from the Open Quantum Materials Database"}, "values": {"sites": {"Au": {"isomer_shift_mm_per_s": null, "quadrupole_splitting_mm_per_s": 0.96, "Vzz_1e21_V_per_m2": 9.08, "asymmetry": 0, "Vzz_axis": "along c"}}}, "ground_state": {"method": "r²SCAN", "program": "dft", "energy_above_hull_meV_per_atom": 21, "magnetic_order": "none"}, "notes_on_the_results": {"notes": ["The parameters are for atoms at rest. Velocities are for the γ ray of 77.3 keV. The splitting has the sign of eQVzz, for the ground level's tabulated quadrupole moment Q of +547 mb (Stone, IAEA, INDC(NDS)-0833, 2021).", "At Au the isomer shift comes out as +4.02 mm/s.", "By Löwdin's projections in the DFT code, Au's d orbitals hold 9.68 electrons, and dxy + dx²−y² − (dxz + dyz)/2 − dz² is 0.00, with z along the axis of Vzz. These counts move charge from anions to cations, so they compare only between sites with like neighbours, and to about 0.03 electron. A positive imbalance makes Vzz more positive, but uneven p orbitals, which aren't counted, often outweigh it.", "The isomer shift is against a source in Pt, from the density at the nucleus by a straight line that is fitted to the measured shifts of 12 sites. It misses those by nearly a fifth of their range, so the shift isn't given as a value."]}, "run_times": {"this_property": ["r²SCAN single point with electric field gradients (10 atoms, 1,620 k-points): 1.9 min on 4 vCPUs (Intel Xeon).", "r²SCAN single point with electric field gradients on a coarser k-mesh as a check (10 atoms, 768 k-points): 24 s on 4 vCPUs (Intel Xeon).", "r²SCAN single point (10 atoms, 384 k-points): 28 s on 4 vCPUs (AMD EPYC).", "Together these used 11 vCPU-minutes."]}}